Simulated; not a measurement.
{"material": "Cu on BAs(001)", "family": "semiconductors under one contact", "design": {"semiconductor": "BAs", "face": "(001)", "contact": "Cu"}, "name": "Cu on BAs(001)", "semiconductor": "BAs", "semiconductor_face": "(001)", "contact": "Cu", "contact_structure": "fcc", "contact_space_group": "Fm-3m", "spin": "none, so any magnetic order is left out", "terminating_element": null, "segregated_element": null, "method": "Periodic cells of alternating semiconductor and contact, each with two interfaces and its own orientation of the contact, which takes the strain. The learned potential PET-MAD chose each cell's endings and arrangement. Our DFT code then relaxed all but the semiconductor's middle in r²SCAN (PAW, 480 eV). A barrier joins r²SCAN's Fermi level to the bulk's HSE06 band edges through the electrostatic potential in that middle, with spin–orbit coupling in the valence edge. It and the interface energy are means of the cell's two interfaces. The interface energy is against the bulk semiconductor and the strained contact, whose strain energy is the learned potential's, at the chemical potentials given, which are in the middle of any range that is left free, and against the pure element for any added atoms. That with no reservoir has each cell at the potentials that favour it least, of those that the two crystals allow. A relaxation has settled once its forces are under 0.12 eV/Å and the next step promises under 0.03 eV, or once they are under 0.35 eV/Å and two steps have gained under 0.03 eV.", "check_against_measurements": {"summary": "The calculated electron barriers were compared with 84 published values, for cleanly laid metals and a few silicides on 16 semiconductors, and their difference between two semiconductors under one contact was 0.42 eV off (root mean square), or 0.38 eV without two partly finished cases. Diamond, SiC, GaN and ZnO were then set aside, as their barriers had been 0.6 to 1.2 eV off in separate checks of changing the contact, and on the other eleven it was 0.30 eV off, against 0.58 eV for predicting none, with barriers that were 0.16 eV too low on average, and nearly 0.4 eV on ZnS, ZnTe and CdTe. The difference between two contacts on one III–V crystal was worse than predicting none, and so was that between two nitrides or other such compounds on Si or Ge. On Ge, counting a later comparison, six of the seven contacts that were calculated under 0.35 eV measure 0.49 to 0.60. The ordered alloys, InAs, GaSb, AlSb, AlP, BP, BAs, BeTe, CdSe, the polar faces of CdS, compound contacts on any of these but Si and Ge, hole barriers, interface energies and the effect of changing the face are unchecked.", "properties": {"electron barrier": {"bar": "missed, with an error in a change of 0.42 eV, against a bar of 0.40 and 1.50 for predicting no change, once two partly finished cases are counted", "least_change_taken_as_resolved": "0.45 eV"}}, "failed": {"a barrier's change between two contacts on one III–V crystal": "an error in a change of 0.22 eV, against a bar of 0.40 and 0.17 for predicting no change", "a barrier's change between two nitrides or other such compounds on Si or Ge": "an error in a change of 0.36 eV, against a bar of 0.40 and 0.26 for predicting no change"}}, "notes": ["arsenic's chemical potential is against its layers as r²SCAN relaxed them, which lie much further apart than in grey arsenic", "every interface is clean and at 0 K; the search lets the outer 3 to 4 Å of each crystal mix, which for a reactive metal can take up most or all of the contact, as that may be only 11 Å thick", "the search is short and can miss the lowest arrangement, and the barriers have no image lowering or band bending", "the k-mesh is shifted to leave out the zone's centre, so states at a band's very edge aren't sampled; a negative barrier means that the Fermi level lies in the band, and its size is rough", "VASP supplied the band edges' small steps from the k-mesh to the true extrema, and the spin–orbit shift"], "caution": "Some of these results are doubtful; see the notes after them.", "electron_barrier_eV": 1.43, "hole_barrier_eV": 0.33, "hse06_band_gap_eV": 1.76, "interface_energy_J_per_m2": 1.1, "interface_energy_with_no_reservoir_J_per_m2": 1.18, "values_are": "means over the cells", "cells_without_a_result": 0, "barrier_standard_error_eV": 0.08, "barrier_standard_error_is": "from the 0.14 eV by which such a contact's cells usually scatter", "chemical_potentials_against_the_elements_eV": {"B": -0.1, "As": -0.1, "Cu": 0.0}, "cells": [{"contact_face": "(100)", "contact_strains_percent": [-0.3, -0.3], "area_angstrom2": 57.3, "formula": "As51B45Cu71", "electron_barrier_eV": 1.48, "hole_barrier_eV": 0.29, "interface_energy_J_per_m2": 1.13, "rough_electron_barriers_at_the_semiconductors_upper_and_lower_faces_from_the_field_in_its_middle_eV": [1.55, 1.41], "k_mesh": [4, 4, 1], "largest_force_eV_per_angstrom": 0.051, "relaxation_settled": true, "thickest_mixed_layer_angstrom": 0.6, "contact_atoms": 71, "contact_atoms_over_3.6_angstrom_from_the_semiconductors": 49, "structure_from_the_learned_potential": {"lattice_angstrom": [[3.384, 6.769, 0.0], [-6.769, 3.384, 0.0], [0.394, -4.295, 38.433]], "species": ["Cu", "Cu", "Cu", "Cu", "Cu", "Cu", "Cu", "Cu", "Cu", "Cu", "Cu", "Cu", "Cu", "Cu", "Cu", "Cu", "Cu", "Cu", "As", "As", "As", "As", "As", "B", "B", "B", "B", "B", "As", "As", "As", "As", "As", "B", "B", "B", "B", "B", "As", "As", "As", "As", "As", "B", "B", "B", "B", "B", "As", "As", "As", "As", "As", "B", "B", "B", "B", "B", "As", "As", "As", "As", "As", "B", "B", "B", "B", "B", "As", "As", "As", "As", "As", "B", "B", "B", "B", "B", "As", "As", "As", "As", "As", "B", "B", "B", "B", "B", "As", "As", "As", "As", "As", "B", "B", "B", "B", "B", "As", "As", "As", "As", "As", "B", "B", "B", "B", "B", "As", "As", "As", "As", "As", "Cu", "Cu", "Cu", "Cu", "Cu", "Cu", "Cu", "Cu", "As", "Cu", "Cu", "Cu", "Cu", "Cu", "Cu", "Cu", "Cu", "Cu", "Cu", "Cu", "Cu", "Cu", "Cu", "Cu", "Cu", "Cu", "Cu", "Cu", "Cu", "Cu", "Cu", "Cu", "Cu", "Cu", "Cu", "Cu", "Cu", "Cu", "Cu", "Cu", "Cu", "Cu", "Cu", "Cu", "Cu", "Cu", "Cu", "Cu", "Cu", "Cu", "Cu", "Cu", "Cu", "Cu"], "cartesian_positions_angstrom": [[1.378, 7.613, -15.315], [-5.383, 5.373, -15.306], [-0.846, 8.742, -15.307], [-3.117, 9.841, -15.29], [-3.104, 4.264, -15.277], [-2.003, 6.477, -15.272], [-0.844, 3.158, -15.262], [-4.234, 7.666, -15.26], [0.248, 5.35, -15.235], [-0.304, 1.393, -13.585], [-4.807, 3.644, -13.579], [-2.527, 2.557, -13.564], [-0.308, 7.056, -13.537], [-3.719, 5.958, -13.528], [0.862, 3.689, -13.483], [1.949, 5.953, -13.453], [-2.493, 8.192, -13.402], [-1.48, 4.802, -13.211], [-1.709, 6.663, -11.521], [1.73, 7.152, -11.368], [-1.712, 3.085, -11.336], [-5.081, 6.329, -11.321], [-5.071, 3.788, -11.275], [-0.027, 6.818, -10.253], [-3.354, 6.715, -10.22], [-0.003, 3.302, -10.146], [-0.002, 0.086, -10.132], [-3.385, 3.399, -10.12], [0.024, 5.085, -9.062], [-3.393, 8.459, -9.055], [-0.058, 8.459, -8.97], [-3.324, 5.082, -8.937], [-0.009, 1.696, -8.866], [1.695, 5.075, -7.825], [-1.727, 8.46, -7.785], [-1.644, 5.084, -7.778], [-1.731, 1.695, -7.748], [-5.049, 5.08, -7.743], [1.682, 6.757, -6.588], [1.703, 3.4, -6.584], [-1.688, 6.773, -6.582], [-5.078, 3.378, -6.574], [-1.691, 3.395, -6.573], [-0.002, 6.766, -5.384], [-3.386, 3.386, -5.379], [-3.38, 6.773, -5.384], [-6.775, 3.384, -5.387], [0.006, 3.387, -5.385], [-3.379, 1.692, -4.188], [-3.388, 5.08, -4.188], [-3.382, 8.464, -4.188], [0.001, 1.694, -4.191], [-0.002, 5.078, -4.187], [1.692, 5.077, -2.992], [-1.692, 1.692, -2.992], [-1.692, 5.077, -2.992], [-1.692, 8.461, -2.992], [-5.077, 5.077, -2.992], [1.692, 6.769, -1.795], [-1.692, 3.384, -1.795], [-1.692, 6.769, -1.795], [-5.077, 3.384, -1.795], [1.692, 3.384, -1.795], [-3.384, 6.769, -0.598], [-6.769, 3.384, -0.598], [0.0, 3.384, -0.598], [0.0, 6.769, -0.598], [-3.384, 3.384, -0.598], [-3.384, 8.461, 0.598], [0.0, 1.692, 0.598], [0.0, 5.077, 0.598], [-3.384, 1.692, 0.598], [-3.384, 5.077, 0.598], [-1.692, 5.077, 1.795], [-1.692, 8.461, 1.795], [-5.077, 5.077, 1.795], [1.692, 5.077, 1.795], [-1.692, 1.692, 1.795], [-1.692, 6.769, 2.992], [-5.077, 3.384, 2.992], [-5.077, 6.769, 2.992], [1.692, 6.769, 2.992], [-1.692, 3.384, 2.992], [-0.002, 3.389, 4.188], [-0.002, 6.771, 4.187], [-3.383, 3.381, 4.187], [-3.384, 6.76, 4.188], [-3.385, 10.151, 4.183], [-0.015, 5.086, 5.391], [-3.385, 1.692, 5.384], [-3.369, 5.065, 5.392], [-3.382, 8.456, 5.376], [-0.003, 1.693, 5.374], [1.688, 5.104, 6.554], [-5.074, 5.039, 6.554], [-1.692, 1.734, 6.574], [-1.694, 8.417, 6.578], [-1.691, 5.076, 6.637], [1.691, 3.378, 7.684], [1.686, 6.831, 7.746], [-5.075, 3.317, 7.754], [-1.688, 3.39, 7.859], [-1.698, 6.762, 7.864], [3.378, 6.767, 8.914], [0.087, 3.376, 8.964], [-3.475, 6.768, 8.965], [-3.424, 3.343, 9.022], [0.042, 6.803, 9.022], [-3.786, 8.497, 10.104], [0.365, 1.652, 10.123], [0.405, 5.088, 10.124], [-3.776, 5.055, 10.133], [-3.354, 1.686, 10.337], [-1.592, 2.104, 12.088], [-1.582, 7.896, 12.199], [-2.766, 5.541, 12.296], [-0.491, 4.502, 12.306], [-3.824, 3.302, 12.346], [0.63, 6.708, 12.358], [-3.808, 8.974, 12.42], [-6.13, 4.462, 12.429], [-4.994, 6.741, 12.659], [-2.154, 3.874, 14.102], [-1.068, 6.161, 14.111], [0.104, 8.398, 14.139], [2.326, 7.286, 14.155], [-5.516, 2.765, 14.165], [-0.004, 2.766, 14.175], [-3.208, 7.29, 14.182], [-4.405, 4.972, 14.211], [1.196, 5.086, 14.223], [-1.583, 7.846, 15.975], [0.639, 6.728, 15.979], [-3.843, 8.981, 15.974], [-2.715, 5.578, 15.971], [-0.495, 4.47, 15.97], [-4.986, 6.718, 15.96], [-3.839, 3.321, 15.974], [-1.616, 2.202, 15.976], [-6.126, 4.458, 15.973], [-1.037, 6.153, 17.779], [1.22, 5.025, 17.755], [-3.29, 7.279, 17.758], [-2.162, 3.898, 17.777], [0.092, 2.772, 17.756], [-4.419, 5.026, 17.753], [0.091, 8.409, 17.782], [2.346, 7.279, 17.767], [-2.16, 9.538, 17.765], [-0.463, 4.459, 19.564], [-4.984, 6.716, 19.556], [-2.729, 5.589, 19.565], [-1.596, 2.202, 19.553], [-6.111, 4.461, 19.548], [-3.856, 3.337, 19.557], [0.658, 6.716, 19.563], [-3.853, 8.973, 19.554], [-1.604, 7.846, 19.566], [0.09, 2.749, 21.35], [-4.426, 5.019, 21.349], [-2.154, 3.885, 21.347], [2.353, 7.284, 21.351], [-2.159, 9.548, 21.355], [0.09, 8.42, 21.353], [1.237, 5.035, 21.352], [-3.295, 7.282, 21.359], [-1.03, 6.151, 21.354]]}, "structure_relaxed_in_r2scan": {"lattice_angstrom": [[3.384, 6.769, 0.0], [-6.769, 3.384, 0.0], [0.364, -4.295, 38.459]], "species": ["Cu", "Cu", "Cu", "Cu", "Cu", "Cu", "Cu", "Cu", "Cu", "Cu", "Cu", "Cu", "Cu", "Cu", "Cu", "Cu", "Cu", "Cu", "As", "As", "As", "As", "As", "B", "B", "B", "B", "B", "As", "As", "As", "As", "As", "B", "B", "B", "B", "B", "As", "As", "As", "As", "As", "B", "B", "B", "B", "B", "As", "As", "As", "As", "As", "B", "B", "B", "B", "B", "As", "As", "As", "As", "As", "B", "B", "B", "B", "B", "As", "As", "As", "As", "As", "B", "B", "B", "B", "B", "As", "As", "As", "As", "As", "B", "B", "B", "B", "B", "As", "As", "As", "As", "As", "B", "B", "B", "B", "B", "As", "As", "As", "As", "As", "B", "B", "B", "B", "B", "As", "As", "As", "As", "As", "Cu", "Cu", "Cu", "Cu", "Cu", "Cu", "Cu", "Cu", "As", "Cu", "Cu", "Cu", "Cu", "Cu", "Cu", "Cu", "Cu", "Cu", "Cu", "Cu", "Cu", "Cu", "Cu", "Cu", "Cu", "Cu", "Cu", "Cu", "Cu", "Cu", "Cu", "Cu", "Cu", "Cu", "Cu", "Cu", "Cu", "Cu", "Cu", "Cu", "Cu", "Cu", "Cu", "Cu", "Cu", "Cu", "Cu", "Cu", "Cu", "Cu", "Cu", "Cu", "Cu", "Cu"], "cartesian_positions_angstrom": [[1.413, 7.612, -15.299], [-5.361, 5.37, -15.311], [-0.821, 8.74, -15.3], [-3.096, 9.847, -15.282], [-3.081, 4.262, -15.276], [-1.982, 6.482, -15.252], [-0.819, 3.146, -15.26], [-4.205, 7.663, -15.261], [0.264, 5.352, -15.238], [-0.264, 1.401, -13.561], [-4.773, 3.646, -13.579], [-2.501, 2.545, -13.546], [-0.273, 7.058, -13.523], [-3.7, 5.949, -13.514], [0.878, 3.698, -13.486], [1.977, 5.933, -13.456], [-2.473, 8.205, -13.379], [-1.47, 4.816, -13.219], [-1.721, 6.69, -11.507], [1.716, 7.092, -11.377], [-1.729, 3.159, -11.332], [-5.103, 6.341, -11.32], [-5.078, 3.762, -11.28], [-0.028, 6.806, -10.245], [-3.375, 6.717, -10.212], [-0.022, 3.302, -10.15], [-0.012, 0.076, -10.144], [-3.394, 3.402, -10.125], [0.012, 5.075, -9.041], [-3.399, 8.46, -9.039], [-0.058, 8.459, -8.967], [-3.341, 5.08, -8.931], [-0.023, 1.69, -8.874], [1.69, 5.073, -7.816], [-1.73, 8.459, -7.783], [-1.657, 5.082, -7.773], [-1.736, 1.69, -7.748], [-5.062, 5.079, -7.744], [1.676, 6.756, -6.585], [1.697, 3.395, -6.581], [-1.693, 6.772, -6.58], [-5.085, 3.378, -6.573], [-1.695, 3.389, -6.571], [-0.005, 6.767, -5.381], [-3.389, 3.386, -5.379], [-3.384, 6.771, -5.383], [-6.778, 3.382, -5.386], [0.002, 3.385, -5.384], [-3.382, 1.692, -4.187], [-3.389, 5.078, -4.187], [-3.384, 8.461, -4.188], [-0.001, 1.692, -4.189], [-0.003, 5.076, -4.186], [1.692, 5.077, -2.992], [-1.692, 1.692, -2.992], [-1.692, 5.077, -2.992], [-1.692, 8.461, -2.992], [-5.077, 5.077, -2.992], [1.692, 6.769, -1.795], [-1.692, 3.384, -1.795], [-1.692, 6.769, -1.795], [-5.077, 3.384, -1.795], [1.692, 3.384, -1.795], [-3.384, 6.769, -0.598], [-6.769, 3.384, -0.598], [0.0, 3.384, -0.598], [0.0, 6.769, -0.598], [-3.384, 3.384, -0.598], [-3.384, 8.461, 0.598], [0.0, 1.692, 0.598], [0.0, 5.077, 0.598], [-3.384, 1.692, 0.598], [-3.384, 5.077, 0.598], [-1.692, 5.077, 1.795], [-1.692, 8.461, 1.795], [-5.077, 5.077, 1.795], [1.692, 5.077, 1.795], [-1.692, 1.692, 1.795], [-1.692, 6.769, 2.992], [-5.077, 3.384, 2.992], [-5.077, 6.769, 2.992], [1.692, 6.769, 2.992], [-1.692, 3.384, 2.992], [-0.001, 3.389, 4.186], [-0.001, 6.77, 4.186], [-3.384, 3.382, 4.185], [-3.384, 6.762, 4.186], [-3.385, 10.152, 4.181], [-0.012, 5.085, 5.387], [-3.387, 1.692, 5.38], [-3.373, 5.066, 5.388], [-3.383, 8.457, 5.372], [-0.002, 1.694, 5.371], [1.689, 5.102, 6.548], [-5.074, 5.043, 6.55], [-1.693, 1.73, 6.567], [-1.696, 8.422, 6.573], [-1.693, 5.077, 6.624], [1.692, 3.378, 7.68], [1.686, 6.826, 7.733], [-5.077, 3.324, 7.746], [-1.687, 3.387, 7.837], [-1.701, 6.764, 7.844], [3.374, 6.769, 8.914], [0.081, 3.373, 8.956], [-3.47, 6.771, 8.966], [-3.421, 3.349, 9.011], [0.041, 6.794, 9.008], [-3.762, 8.501, 10.095], [0.325, 1.653, 10.108], [0.394, 5.082, 10.114], [-3.761, 5.057, 10.13], [-3.354, 1.684, 10.315], [-1.594, 2.094, 12.072], [-1.579, 7.914, 12.169], [-2.743, 5.562, 12.289], [-0.499, 4.488, 12.294], [-3.816, 3.329, 12.324], [0.634, 6.693, 12.333], [-3.809, 8.987, 12.412], [-6.12, 4.457, 12.414], [-4.981, 6.748, 12.629], [-2.149, 3.868, 14.099], [-1.056, 6.175, 14.112], [0.108, 8.403, 14.105], [2.326, 7.289, 14.15], [-5.506, 2.766, 14.161], [0.014, 2.771, 14.175], [-3.212, 7.291, 14.186], [-4.408, 4.98, 14.223], [1.206, 5.084, 14.232], [-1.585, 7.85, 15.976], [0.642, 6.729, 15.976], [-3.838, 8.979, 15.986], [-2.713, 5.58, 15.977], [-0.486, 4.468, 15.976], [-4.985, 6.72, 15.986], [-3.833, 3.324, 15.972], [-1.606, 2.201, 15.972], [-6.127, 4.46, 15.984], [-1.036, 6.153, 17.786], [1.223, 5.034, 17.764], [-3.286, 7.276, 17.771], [-2.157, 3.897, 17.782], [0.087, 2.768, 17.77], [-4.418, 5.021, 17.761], [0.091, 8.413, 17.781], [2.339, 7.276, 17.78], [-2.153, 9.539, 17.776], [-0.466, 4.459, 19.583], [-4.986, 6.718, 19.562], [-2.729, 5.582, 19.588], [-1.602, 2.204, 19.574], [-6.116, 4.457, 19.572], [-3.853, 3.336, 19.576], [0.655, 6.722, 19.584], [-3.847, 8.973, 19.58], [-1.604, 7.842, 19.582], [0.092, 2.751, 21.376], [-4.433, 5.02, 21.369], [-2.151, 3.886, 21.377], [2.345, 7.284, 21.379], [-2.16, 9.545, 21.375], [0.083, 8.421, 21.378], [1.234, 5.032, 21.37], [-3.304, 7.275, 21.382], [-1.032, 6.147, 21.374]]}}, {"contact_face": "(111)", "contact_strains_percent": [5.2, -1.7], "area_angstrom2": 68.7, "formula": "As60B54Cu84", "electron_barrier_eV": 1.34, "hole_barrier_eV": 0.42, "interface_energy_J_per_m2": 0.99, "rough_electron_barriers_at_the_semiconductors_upper_and_lower_faces_from_the_field_in_its_middle_eV": [1.42, 1.26], "k_mesh": [4, 4, 1], "largest_force_eV_per_angstrom": 0.07, "relaxation_settled": true, "thickest_mixed_layer_angstrom": 0.0, "contact_atoms": 84, "contact_atoms_over_3.6_angstrom_from_the_semiconductors": 60, "structure_from_the_learned_potential": {"lattice_angstrom": [[3.384, 6.769, 0.0], [-6.769, 6.769, 0.0], [1.397, -2.514, 38.033]], "species": ["Cu", "Cu", "Cu", "Cu", "Cu", "Cu", "Cu", "Cu", "Cu", "Cu", "Cu", "Cu", "Cu", "Cu", "Cu", "Cu", "Cu", "Cu", "Cu", "Cu", "Cu", "Cu", "Cu", "Cu", "As", "As", "As", "As", "As", "As", "B", "B", "B", "B", "B", "B", "As", "As", "As", "As", "As", "As", "B", "B", "B", "B", "B", "B", "As", "As", "As", "As", "As", "As", "B", "B", "B", "B", "B", "B", "As", "As", "As", "As", "As", "As", "B", "B", "B", "B", "B", "B", "As", "As", "As", "As", "As", "As", "B", "B", "B", "B", "B", "B", "As", "As", "As", "As", "As", "As", "B", "B", "B", "B", "B", "B", "As", "As", "As", "As", "As", "As", "B", "B", "B", "B", "B", "B", "As", "As", "As", "As", "As", "As", "B", "B", "B", "B", "B", "B", "As", "As", "As", "As", "As", "As", "B", "B", "B", "B", "B", "B", "As", "As", "As", "As", "As", "As", "Cu", "Cu", "Cu", "Cu", "Cu", "Cu", "Cu", "Cu", "Cu", "Cu", "Cu", "Cu", "Cu", "Cu", "Cu", "Cu", "Cu", "Cu", "Cu", "Cu", "Cu", "Cu", "Cu", "Cu", "Cu", "Cu", "Cu", "Cu", "Cu", "Cu", "Cu", "Cu", "Cu", "Cu", "Cu", "Cu", "Cu", "Cu", "Cu", "Cu", "Cu", "Cu", "Cu", "Cu", "Cu", "Cu", "Cu", "Cu", "Cu", "Cu", "Cu", "Cu", "Cu", "Cu", "Cu", "Cu", "Cu", "Cu", "Cu", "Cu"], "cartesian_positions_angstrom": [[-4.653, 5.913, -15.605], [-2.101, 5.893, -15.603], [-3.216, 3.598, -15.576], [-4.908, 10.422, -15.544], [-2.382, 10.406, -15.554], [1.565, 8.161, -15.542], [-0.666, 3.63, -15.541], [0.439, 5.875, -15.526], [-3.787, 12.654, -15.526], [-6.06, 8.149, -15.512], [-0.95, 8.142, -15.512], [-3.493, 8.137, -15.488], [-3.41, 5.092, -13.678], [-2.505, 11.861, -13.545], [-0.916, 5.099, -13.544], [-1.96, 2.828, -13.512], [-1.174, 9.599, -13.513], [-3.695, 9.598, -13.504], [0.596, 2.823, -13.501], [-4.829, 7.348, -13.502], [0.292, 7.357, -13.501], [2.764, 7.366, -13.5], [-2.233, 7.333, -13.5], [1.679, 5.094, -13.482], [1.689, 3.749, -11.378], [1.698, 6.412, -11.375], [-1.69, 10.548, -11.357], [-1.69, 6.375, -11.352], [-1.686, 3.773, -11.341], [-5.08, 6.382, -11.338], [0.001, 6.688, -10.178], [-3.384, 10.238, -10.18], [-3.384, 13.45, -10.166], [0.001, 3.476, -10.167], [-3.385, 6.667, -10.153], [-3.382, 3.49, -10.154], [-3.383, 8.46, -9.082], [0.002, 8.467, -9.081], [0.002, 1.695, -9.077], [-3.39, 11.843, -8.875], [0.008, 5.082, -8.875], [-3.383, 5.078, -8.856], [-1.691, 8.463, -7.844], [-5.075, 8.462, -7.842], [-1.691, 1.696, -7.841], [1.693, 5.078, -7.708], [-1.698, 11.846, -7.707], [-1.685, 5.08, -7.707], [-1.69, 6.798, -6.58], [-5.078, 6.796, -6.58], [1.694, 6.798, -6.58], [-5.076, 10.129, -6.579], [-1.694, 10.129, -6.579], [-1.689, 3.362, -6.579], [-6.769, 6.789, -5.382], [0.001, 3.367, -5.382], [0.001, 6.789, -5.383], [-3.384, 3.368, -5.384], [-3.385, 6.788, -5.384], [-3.385, 10.136, -5.382], [0.001, 1.694, -4.176], [0.001, 5.078, -4.199], [0.001, 8.463, -4.178], [-3.384, 5.078, -4.199], [-3.384, 8.462, -4.178], [-3.384, 11.847, -4.199], [-5.077, 5.077, -2.992], [-5.077, 8.461, -2.992], [1.692, 5.077, -2.992], [-1.692, 1.692, -2.992], [-1.692, 5.077, -2.992], [-1.692, 8.461, -2.992], [-5.077, 6.769, -1.795], [-5.077, 10.154, -1.795], [1.692, 6.769, -1.795], [-1.692, 3.384, -1.795], [-1.692, 6.769, -1.795], [-1.692, 10.154, -1.795], [-3.384, 3.384, -0.598], [-3.384, 6.769, -0.598], [-3.384, 10.154, -0.598], [-6.769, 6.769, -0.598], [0.0, 3.384, -0.598], [0.0, 6.769, -0.598], [-3.384, 5.077, 0.598], [-3.384, 8.461, 0.598], [-3.384, 11.846, 0.598], [0.0, 1.692, 0.598], [0.0, 5.077, 0.598], [0.0, 8.461, 0.598], [-1.692, 1.692, 1.795], [-1.692, 5.077, 1.795], [-1.692, 8.461, 1.795], [-5.077, 5.077, 1.795], [-5.077, 8.461, 1.795], [1.692, 5.077, 1.795], [-1.692, 3.384, 2.992], [-1.692, 6.769, 2.992], [-1.692, 10.154, 2.992], [-5.077, 6.769, 2.992], [-5.077, 10.154, 2.992], [1.692, 6.769, 2.992], [-6.771, 6.77, 4.179], [-0.003, 3.397, 4.185], [-0.004, 6.776, 4.193], [-3.384, 3.379, 4.191], [-3.38, 6.753, 4.19], [-3.384, 10.142, 4.183], [-0.013, 1.701, 5.366], [-0.014, 5.09, 5.394], [-0.004, 8.467, 5.4], [-3.374, 5.06, 5.398], [-3.37, 8.443, 5.378], [-3.382, 11.841, 5.366], [-5.081, 8.442, 6.525], [1.696, 5.114, 6.552], [-1.697, 11.796, 6.566], [-1.69, 1.737, 6.588], [-1.694, 8.432, 6.615], [-1.693, 5.076, 6.634], [1.692, 3.387, 7.671], [-5.082, 6.73, 7.707], [1.698, 6.831, 7.763], [-1.7, 10.113, 7.814], [-1.692, 6.754, 7.866], [-1.692, 3.399, 7.865], [-6.747, 6.777, 8.919], [-3.452, 10.136, 8.924], [0.09, 3.395, 8.958], [-3.46, 6.734, 8.981], [0.055, 6.793, 9.034], [-0.033, 10.142, 9.07], [-3.585, 11.847, 10.09], [-3.809, 8.451, 10.123], [0.41, 1.688, 10.124], [0.422, 5.07, 10.15], [-3.635, 5.086, 10.205], [0.001, 8.451, 10.295], [-2.051, 11.865, 12.023], [2.12, 5.116, 12.236], [-1.758, 7.409, 12.223], [-1.547, 2.828, 12.271], [-3.219, 9.577, 12.295], [-0.106, 0.636, 12.314], [-0.398, 5.094, 12.341], [-0.697, 9.626, 12.353], [0.766, 7.393, 12.355], [-2.865, 5.128, 12.37], [-4.291, 7.371, 12.382], [0.986, 2.831, 12.403], [-3.375, 11.074, 14.241], [-5.627, 6.535, 14.272], [-4.258, 4.334, 14.297], [1.984, 6.559, 14.305], [-0.571, 6.573, 14.327], [-1.676, 4.296, 14.343], [0.871, 4.316, 14.35], [-1.979, 8.832, 14.344], [-3.061, 6.579, 14.356], [-0.302, 2.06, 14.374], [0.562, 8.847, 14.378], [-4.51, 8.827, 14.388], [-0.45, 3.517, 16.39], [-5.81, 8.003, 16.368], [-4.402, 5.777, 16.354], [-3.006, 3.537, 16.377], [1.802, 8.017, 16.375], [-3.553, 12.524, 16.328], [-2.16, 10.299, 16.353], [-0.738, 8.03, 16.376], [0.678, 5.773, 16.368], [-4.68, 10.285, 16.381], [-3.263, 8.028, 16.398], [-1.853, 5.77, 16.389], [-1.762, 2.716, 18.405], [-0.343, 0.443, 18.395], [-2.33, 11.748, 18.397], [-0.918, 9.496, 18.404], [0.499, 7.225, 18.41], [1.91, 4.966, 18.403], [-3.447, 9.492, 18.419], [-2.029, 7.226, 18.433], [-0.625, 4.974, 18.42], [0.785, 2.704, 18.41], [-4.569, 7.224, 18.421], [-3.176, 4.987, 18.413], [0.322, 8.683, 20.434], [1.735, 6.416, 20.432], [-3.629, 10.946, 20.467], [-2.212, 8.694, 20.448], [-0.796, 6.421, 20.476], [0.612, 4.17, 20.452], [-4.748, 8.686, 20.45], [-3.334, 6.428, 20.485], [-1.943, 4.187, 20.434], [-0.518, 1.901, 20.432], [-5.878, 6.43, 20.452], [-1.108, 10.962, 20.441]]}, "structure_relaxed_in_r2scan": {"lattice_angstrom": [[3.384, 6.769, 0.0], [-6.769, 6.769, 0.0], [1.377, -2.592, 38.038]], "species": ["Cu", "Cu", "Cu", "Cu", "Cu", "Cu", "Cu", "Cu", "Cu", "Cu", "Cu", "Cu", "Cu", "Cu", "Cu", "Cu", "Cu", "Cu", "Cu", "Cu", "Cu", "Cu", "Cu", "Cu", "As", "As", "As", "As", "As", "As", "B", "B", "B", "B", "B", "B", "As", "As", "As", "As", "As", "As", "B", "B", "B", "B", "B", "B", "As", "As", "As", "As", "As", "As", "B", "B", "B", "B", "B", "B", "As", "As", "As", "As", "As", "As", "B", "B", "B", "B", "B", "B", "As", "As", "As", "As", "As", "As", "B", "B", "B", "B", "B", "B", "As", "As", "As", "As", "As", "As", "B", "B", "B", "B", "B", "B", "As", "As", "As", "As", "As", "As", "B", "B", "B", "B", "B", "B", "As", "As", "As", "As", "As", "As", "B", "B", "B", "B", "B", "B", "As", "As", "As", "As", "As", "As", "B", "B", "B", "B", "B", "B", "As", "As", "As", "As", "As", "As", "Cu", "Cu", "Cu", "Cu", "Cu", "Cu", "Cu", "Cu", "Cu", "Cu", "Cu", "Cu", "Cu", "Cu", "Cu", "Cu", "Cu", "Cu", "Cu", "Cu", "Cu", "Cu", "Cu", "Cu", "Cu", "Cu", "Cu", "Cu", "Cu", "Cu", "Cu", "Cu", "Cu", "Cu", "Cu", "Cu", "Cu", "Cu", "Cu", "Cu", "Cu", "Cu", "Cu", "Cu", "Cu", "Cu", "Cu", "Cu", "Cu", "Cu", "Cu", "Cu", "Cu", "Cu", "Cu", "Cu", "Cu", "Cu", "Cu", "Cu"], "cartesian_positions_angstrom": [[-4.633, 5.915, -15.598], [-2.09, 5.901, -15.6], [-3.212, 3.632, -15.577], [-4.899, 10.448, -15.543], [-2.375, 10.431, -15.56], [1.582, 8.182, -15.554], [-0.662, 3.66, -15.545], [0.454, 5.895, -15.534], [-3.778, 12.669, -15.53], [-6.047, 8.171, -15.534], [-0.948, 8.162, -15.534], [-3.491, 8.148, -15.512], [-3.397, 5.101, -13.652], [-2.518, 11.862, -13.545], [-0.887, 5.116, -13.548], [-1.962, 2.843, -13.526], [-1.152, 9.602, -13.522], [-3.677, 9.588, -13.523], [0.596, 2.823, -13.516], [-4.817, 7.348, -13.513], [0.298, 7.378, -13.515], [2.785, 7.377, -13.507], [-2.232, 7.343, -13.509], [1.688, 5.098, -13.472], [1.68, 3.708, -11.379], [1.69, 6.441, -11.375], [-1.688, 10.518, -11.351], [-1.702, 6.381, -11.352], [-1.693, 3.744, -11.332], [-5.087, 6.389, -11.341], [-0.003, 6.684, -10.179], [-3.39, 10.224, -10.183], [-3.392, 13.447, -10.166], [-0.001, 3.462, -10.163], [-3.392, 6.659, -10.154], [-3.386, 3.476, -10.148], [-3.388, 8.45, -9.064], [-0.003, 8.458, -9.059], [-0.002, 1.686, -9.054], [-3.395, 11.835, -8.883], [0.003, 5.075, -8.88], [-3.389, 5.07, -8.858], [-1.695, 8.456, -7.833], [-5.078, 8.454, -7.831], [-1.695, 1.688, -7.83], [1.69, 5.072, -7.71], [-1.702, 11.84, -7.708], [-1.689, 5.074, -7.708], [-1.693, 6.789, -6.575], [-5.081, 6.787, -6.575], [1.692, 6.788, -6.576], [-5.078, 10.127, -6.576], [-1.696, 10.126, -6.576], [-1.692, 3.359, -6.575], [-6.771, 6.786, -5.379], [-0.0, 3.364, -5.38], [-0.001, 6.785, -5.381], [-3.386, 3.365, -5.382], [-3.386, 6.783, -5.382], [-3.386, 10.134, -5.381], [-0.0, 1.691, -4.176], [-0.0, 5.075, -4.195], [0.0, 8.46, -4.177], [-3.385, 5.075, -4.195], [-3.386, 8.459, -4.177], [-3.385, 11.844, -4.195], [-5.077, 5.077, -2.992], [-5.077, 8.461, -2.992], [1.692, 5.077, -2.992], [-1.692, 1.692, -2.992], [-1.692, 5.077, -2.992], [-1.692, 8.461, -2.992], [-5.077, 6.769, -1.795], [-5.077, 10.154, -1.795], [1.692, 6.769, -1.795], [-1.692, 3.384, -1.795], [-1.692, 6.769, -1.795], [-1.692, 10.154, -1.795], [-3.384, 3.384, -0.598], [-3.384, 6.769, -0.598], [-3.384, 10.154, -0.598], [-6.769, 6.769, -0.598], [0.0, 3.384, -0.598], [0.0, 6.769, -0.598], [-3.384, 5.077, 0.598], [-3.384, 8.461, 0.598], [-3.384, 11.846, 0.598], [0.0, 1.692, 0.598], [0.0, 5.077, 0.598], [0.0, 8.461, 0.598], [-1.692, 1.692, 1.795], [-1.692, 5.077, 1.795], [-1.692, 8.461, 1.795], [-5.077, 5.077, 1.795], [-5.077, 8.461, 1.795], [1.692, 5.077, 1.795], [-1.692, 3.384, 2.992], [-1.692, 6.769, 2.992], [-1.692, 10.154, 2.992], [-5.077, 6.769, 2.992], [-5.077, 10.154, 2.992], [1.692, 6.769, 2.992], [-6.77, 6.773, 4.178], [-0.001, 3.397, 4.184], [-0.003, 6.78, 4.193], [-3.384, 3.384, 4.19], [-3.38, 6.758, 4.189], [-3.384, 10.147, 4.183], [-0.006, 1.704, 5.364], [-0.01, 5.094, 5.389], [-0.003, 8.473, 5.399], [-3.375, 5.064, 5.397], [-3.372, 8.446, 5.377], [-3.382, 11.846, 5.365], [-5.078, 8.445, 6.528], [1.697, 5.117, 6.55], [-1.697, 11.809, 6.564], [-1.684, 1.74, 6.58], [-1.694, 8.444, 6.609], [-1.688, 5.082, 6.624], [1.694, 3.391, 7.669], [-5.081, 6.735, 7.716], [1.704, 6.838, 7.755], [-1.703, 10.129, 7.807], [-1.688, 6.765, 7.845], [-1.681, 3.402, 7.848], [-6.748, 6.788, 8.926], [-3.452, 10.146, 8.924], [0.095, 3.4, 8.958], [-3.446, 6.75, 8.981], [0.057, 6.803, 9.021], [-0.024, 10.153, 9.055], [-3.602, 11.856, 10.078], [-3.785, 8.465, 10.119], [0.402, 1.699, 10.123], [0.399, 5.085, 10.142], [-3.557, 5.095, 10.215], [-0.017, 8.462, 10.285], [-2.049, 11.857, 12.025], [2.13, 5.125, 12.249], [-1.784, 7.415, 12.215], [-1.54, 2.832, 12.279], [-3.214, 9.57, 12.302], [-0.12, 0.657, 12.311], [-0.413, 5.109, 12.336], [-0.696, 9.624, 12.346], [0.757, 7.403, 12.34], [-2.868, 5.132, 12.393], [-4.322, 7.371, 12.361], [0.998, 2.849, 12.399], [-3.38, 11.071, 14.25], [-5.636, 6.547, 14.273], [-4.26, 4.329, 14.307], [1.976, 6.584, 14.309], [-0.582, 6.591, 14.321], [-1.674, 4.3, 14.357], [0.863, 4.32, 14.35], [-1.968, 8.839, 14.354], [-3.084, 6.6, 14.355], [-0.294, 2.071, 14.379], [0.568, 8.852, 14.376], [-4.508, 8.826, 14.384], [-0.448, 3.518, 16.405], [-5.809, 8.003, 16.371], [-4.404, 5.769, 16.357], [-3.002, 3.533, 16.387], [1.803, 8.02, 16.382], [-3.554, 12.517, 16.331], [-2.159, 10.297, 16.374], [-0.736, 8.029, 16.382], [0.678, 5.772, 16.362], [-4.68, 10.279, 16.385], [-3.262, 8.031, 16.399], [-1.859, 5.77, 16.382], [-1.759, 2.702, 18.415], [-0.341, 0.426, 18.389], [-2.328, 11.737, 18.411], [-0.912, 9.481, 18.41], [0.502, 7.21, 18.406], [1.912, 4.95, 18.411], [-3.448, 9.478, 18.421], [-2.03, 7.216, 18.422], [-0.624, 4.967, 18.42], [0.784, 2.688, 18.415], [-4.568, 7.211, 18.409], [-3.175, 4.974, 18.42], [0.312, 8.647, 20.43], [1.729, 6.385, 20.434], [-3.632, 10.91, 20.469], [-2.224, 8.661, 20.439], [-0.807, 6.396, 20.466], [0.6, 4.133, 20.45], [-4.756, 8.65, 20.446], [-3.346, 6.407, 20.473], [-1.945, 4.152, 20.436], [-0.527, 1.863, 20.428], [-5.887, 6.406, 20.445], [-1.107, 10.923, 20.453]]}}, {"contact_face": "(110)", "contact_strains_percent": [5.8, -0.3], "area_angstrom2": 57.3, "formula": "As50B45Cu56", "electron_barrier_eV": 1.47, "hole_barrier_eV": 0.29, "interface_energy_J_per_m2": 1.18, "k_mesh": [4, 4, 1], "largest_force_eV_per_angstrom": 0.096, "relaxation_settled": true, "thickest_mixed_layer_angstrom": 0.0, "contact_atoms": 56, "contact_atoms_over_3.6_angstrom_from_the_semiconductors": 35, "structure_from_the_learned_potential": {"lattice_angstrom": [[3.384, 6.769, 0.0], [-6.769, 3.384, 0.0], [-1.661, 4.157, 35.54]], "species": ["Cu", "Cu", "Cu", "Cu", "Cu", "Cu", "Cu", "Cu", "Cu", "Cu", "Cu", "Cu", "Cu", "Cu", "Cu", "Cu", "Cu", "Cu", "As", "As", "As", "As", "As", "B", "B", "B", "B", "B", "As", "As", "As", "As", "As", "B", "B", "B", "B", "B", "As", "As", "As", "As", "As", "B", "B", "B", "B", "B", "As", "As", "As", "As", "As", "B", "B", "B", "B", "B", "As", "As", "As", "As", "As", "B", "B", "B", "B", "B", "As", "As", "As", "As", "As", "B", "B", "B", "B", "B", "As", "As", "As", "As", "As", "B", "B", "B", "B", "B", "As", "As", "As", "As", "As", "B", "B", "B", "B", "B", "As", "As", "As", "As", "As", "B", "B", "B", "B", "B", "As", "As", "As", "As", "As", "Cu", "Cu", "Cu", "Cu", "Cu", "Cu", "Cu", "Cu", "Cu", "Cu", "Cu", "Cu", "Cu", "Cu", "Cu", "Cu", "Cu", "Cu", "Cu", "Cu", "Cu", "Cu", "Cu", "Cu", "Cu", "Cu", "Cu", "Cu", "Cu", "Cu", "Cu", "Cu", "Cu", "Cu", "Cu", "Cu", "Cu", "Cu"], "cartesian_positions_angstrom": [[-4.526, 6.614, -15.785], [-6.232, 3.211, -15.765], [-3.94, 2.09, -15.705], [-0.01, 4.378, -15.76], [-1.705, 0.982, -15.655], [-2.279, 5.47, -15.599], [0.262, 2.099, -14.58], [-2.586, 7.702, -14.471], [-4.232, 4.344, -14.458], [-0.275, 6.613, -14.445], [1.958, 5.521, -14.493], [-2.009, 3.238, -14.374], [-4.531, 6.547, -13.432], [-6.241, 3.326, -13.381], [-0.702, 8.803, -13.318], [0.02, 4.303, -13.343], [-1.697, 1.151, -13.127], [-2.162, 5.458, -13.092], [-1.695, 3.316, -11.608], [-1.67, 7.094, -11.346], [1.699, 6.413, -11.295], [-5.103, 2.967, -11.299], [1.698, 3.859, -11.296], [-3.343, 3.355, -10.267], [-0.046, 3.424, -10.249], [-0.003, 6.764, -10.133], [-3.37, 6.88, -10.128], [-3.395, 10.059, -10.096], [-3.395, 5.084, -9.068], [0.021, 1.702, -9.05], [-3.322, 1.702, -8.972], [-0.071, 5.069, -8.96], [-3.379, 8.46, -8.836], [-5.071, 5.081, -7.827], [-1.654, 1.699, -7.787], [-1.736, 5.078, -7.781], [1.65, 5.072, -7.744], [-1.647, 8.468, -7.741], [1.681, 3.371, -6.583], [-1.694, 3.387, -6.584], [-5.061, 3.404, -6.585], [1.689, 6.779, -6.577], [-1.689, 6.765, -6.572], [0.001, 6.77, -5.376], [-3.38, 3.391, -5.38], [-3.389, 6.77, -5.386], [-6.764, 3.388, -5.389], [-0.004, 3.381, -5.382], [-3.388, 1.696, -4.186], [-3.381, 5.081, -4.186], [-3.384, 8.464, -4.192], [-0.002, 1.692, -4.187], [0.004, 5.076, -4.187], [1.692, 5.077, -2.992], [-1.692, 1.692, -2.992], [-1.692, 5.077, -2.992], [-1.692, 8.461, -2.992], [-5.077, 5.077, -2.992], [1.692, 6.769, -1.795], [-1.692, 3.384, -1.795], [-1.692, 6.769, -1.795], [-5.077, 3.384, -1.795], [1.692, 3.384, -1.795], [-3.384, 6.769, -0.598], [-6.769, 3.384, -0.598], [0.0, 3.384, -0.598], [0.0, 6.769, -0.598], [-3.384, 3.384, -0.598], [-3.384, 8.461, 0.598], [0.0, 1.692, 0.598], [0.0, 5.077, 0.598], [-3.384, 1.692, 0.598], [-3.384, 5.077, 0.598], [-1.692, 5.077, 1.795], [-1.692, 8.461, 1.795], [-5.077, 5.077, 1.795], [1.692, 5.077, 1.795], [-1.692, 1.692, 1.795], [-1.692, 6.769, 2.992], [-5.077, 3.384, 2.992], [-5.077, 6.769, 2.992], [1.692, 6.769, 2.992], [-1.692, 3.384, 2.992], [-0.001, 3.384, 4.196], [-0.002, 6.761, 4.182], [-3.384, 3.377, 4.189], [-3.386, 6.766, 4.185], [-3.383, 10.162, 4.184], [-0.005, 5.082, 5.394], [-3.382, 1.675, 5.38], [-3.379, 5.072, 5.38], [-3.384, 8.469, 5.369], [-0.006, 1.692, 5.399], [-1.697, 8.434, 6.557], [1.703, 5.116, 6.567], [-5.062, 5.081, 6.577], [-1.703, 5.062, 6.6], [-1.709, 1.675, 6.604], [-5.062, 3.348, 7.734], [1.711, 3.439, 7.73], [-1.71, 6.758, 7.794], [-1.716, 3.359, 7.804], [1.69, 6.773, 7.842], [0.033, 3.397, 8.899], [-6.701, 3.367, 8.977], [-3.411, 6.792, 9.003], [-3.431, 3.353, 9.021], [-0.045, 6.758, 9.028], [0.422, 1.73, 10.058], [-0.221, 5.015, 10.139], [-3.726, 5.085, 10.162], [-3.28, 8.496, 10.248], [-0.055, 8.426, 10.276], [-1.388, 1.981, 11.535], [1.564, 4.822, 11.579], [-1.684, 8.473, 12.131], [-0.969, 4.297, 12.337], [0.994, 2.588, 12.431], [2.986, 6.437, 12.542], [0.483, 7.198, 12.486], [-3.352, 5.138, 12.466], [-3.0, 2.842, 13.482], [-3.708, 7.408, 13.554], [-1.463, 6.303, 13.667], [-5.231, 3.947, 13.716], [0.855, 5.146, 13.822], [-0.814, 1.711, 13.834], [-1.13, 3.99, 14.824], [0.575, 7.388, 14.908], [-3.353, 5.135, 14.878], [-1.671, 8.507, 14.741], [1.175, 2.879, 14.889], [2.857, 6.244, 14.976], [-3.098, 2.875, 16.035], [-1.382, 6.249, 16.098], [-5.342, 4.007, 16.157], [-3.629, 7.382, 16.117], [-0.823, 1.747, 16.217], [0.871, 5.12, 16.215], [-1.67, 8.514, 17.283], [-3.369, 5.131, 17.368], [2.844, 6.246, 17.444], [1.16, 2.878, 17.375], [0.586, 7.391, 17.339], [-1.121, 3.997, 17.317], [-3.636, 7.389, 18.636], [-5.34, 4.0, 18.612], [0.859, 5.116, 18.634], [-0.811, 1.743, 18.63], [-1.395, 6.259, 18.528], [-3.089, 2.877, 18.535]]}, "structure_relaxed_in_r2scan": {"lattice_angstrom": [[3.384, 6.769, 0.0], [-6.769, 3.384, 0.0], [-1.678, 4.149, 35.577]], "species": ["Cu", "Cu", "Cu", "Cu", "Cu", "Cu", "Cu", "Cu", "Cu", "Cu", "Cu", "Cu", "Cu", "Cu", "Cu", "Cu", "Cu", "Cu", "As", "As", "As", "As", "As", "B", "B", "B", "B", "B", "As", "As", "As", "As", "As", "B", "B", "B", "B", "B", "As", "As", "As", "As", "As", "B", "B", "B", "B", "B", "As", "As", "As", "As", "As", "B", "B", "B", "B", "B", "As", "As", "As", "As", "As", "B", "B", "B", "B", "B", "As", "As", "As", "As", "As", "B", "B", "B", "B", "B", "As", "As", "As", "As", "As", "B", "B", "B", "B", "B", "As", "As", "As", "As", "As", "B", "B", "B", "B", "B", "As", "As", "As", "As", "As", "B", "B", "B", "B", "B", "As", "As", "As", "As", "As", "Cu", "Cu", "Cu", "Cu", "Cu", "Cu", "Cu", "Cu", "Cu", "Cu", "Cu", "Cu", "Cu", "Cu", "Cu", "Cu", "Cu", "Cu", "Cu", "Cu", "Cu", "Cu", "Cu", "Cu", "Cu", "Cu", "Cu", "Cu", "Cu", "Cu", "Cu", "Cu", "Cu", "Cu", "Cu", "Cu", "Cu", "Cu"], "cartesian_positions_angstrom": [[-4.505, 6.63, -15.779], [-6.217, 3.221, -15.769], [-3.933, 2.095, -15.685], [0.01, 4.388, -15.758], [-1.691, 0.994, -15.664], [-2.257, 5.47, -15.606], [0.271, 2.118, -14.584], [-2.565, 7.705, -14.46], [-4.195, 4.346, -14.47], [-0.261, 6.617, -14.463], [1.989, 5.538, -14.484], [-1.988, 3.236, -14.363], [-4.537, 6.541, -13.441], [-6.174, 3.346, -13.41], [-0.671, 8.79, -13.286], [0.043, 4.323, -13.353], [-1.664, 1.128, -13.146], [-2.147, 5.468, -13.1], [-1.71, 3.335, -11.586], [-1.683, 7.064, -11.336], [1.684, 6.43, -11.292], [-5.116, 3.027, -11.299], [1.696, 3.809, -11.294], [-3.362, 3.36, -10.251], [-0.05, 3.415, -10.24], [-0.011, 6.757, -10.14], [-3.379, 6.872, -10.126], [-3.403, 10.058, -10.1], [-3.399, 5.085, -9.045], [0.008, 1.692, -9.034], [-3.335, 1.694, -8.972], [-0.074, 5.068, -8.956], [-3.386, 8.458, -8.841], [-5.079, 5.078, -7.816], [-1.664, 1.694, -7.783], [-1.738, 5.076, -7.776], [1.648, 5.068, -7.742], [-1.655, 8.464, -7.741], [1.676, 3.37, -6.579], [-1.699, 3.383, -6.582], [-5.065, 3.397, -6.582], [1.685, 6.773, -6.574], [-1.693, 6.763, -6.569], [-0.002, 6.768, -5.374], [-3.383, 3.388, -5.379], [-3.391, 6.77, -5.384], [-6.767, 3.385, -5.388], [-0.008, 3.38, -5.382], [-3.389, 1.694, -4.185], [-3.383, 5.079, -4.186], [-3.386, 8.462, -4.189], [-0.004, 1.69, -4.187], [0.003, 5.074, -4.185], [1.692, 5.077, -2.992], [-1.692, 1.692, -2.992], [-1.692, 5.077, -2.992], [-1.692, 8.461, -2.992], [-5.077, 5.077, -2.992], [1.692, 6.769, -1.795], [-1.692, 3.384, -1.795], [-1.692, 6.769, -1.795], [-5.077, 3.384, -1.795], [1.692, 3.384, -1.795], [-3.384, 6.769, -0.598], [-6.769, 3.384, -0.598], [0.0, 3.384, -0.598], [0.0, 6.769, -0.598], [-3.384, 3.384, -0.598], [-3.384, 8.461, 0.598], [0.0, 1.692, 0.598], [0.0, 5.077, 0.598], [-3.384, 1.692, 0.598], [-3.384, 5.077, 0.598], [-1.692, 5.077, 1.795], [-1.692, 8.461, 1.795], [-5.077, 5.077, 1.795], [1.692, 5.077, 1.795], [-1.692, 1.692, 1.795], [-1.692, 6.769, 2.992], [-5.077, 3.384, 2.992], [-5.077, 6.769, 2.992], [1.692, 6.769, 2.992], [-1.692, 3.384, 2.992], [-0.001, 3.385, 4.191], [-0.003, 6.762, 4.181], [-3.382, 3.376, 4.185], [-3.386, 6.767, 4.182], [-3.382, 10.161, 4.183], [-0.005, 5.08, 5.388], [-3.384, 1.674, 5.376], [-3.379, 5.07, 5.373], [-3.383, 8.468, 5.364], [-0.004, 1.694, 5.391], [-1.696, 8.432, 6.556], [1.703, 5.112, 6.557], [-5.061, 5.076, 6.564], [-1.702, 5.061, 6.591], [-1.708, 1.68, 6.589], [-5.061, 3.346, 7.728], [1.712, 3.428, 7.71], [-1.708, 6.752, 7.786], [-1.716, 3.36, 7.79], [1.693, 6.777, 7.815], [0.036, 3.382, 8.882], [-6.708, 3.376, 8.964], [-3.411, 6.778, 8.987], [-3.432, 3.36, 9.013], [-0.031, 6.757, 9.022], [0.391, 1.726, 10.058], [-0.122, 5.0, 10.118], [-3.718, 5.084, 10.159], [-3.314, 8.492, 10.195], [-0.046, 8.427, 10.258], [-1.398, 2.009, 11.544], [1.613, 4.824, 11.605], [-1.726, 8.453, 12.112], [-0.949, 4.337, 12.32], [0.963, 2.598, 12.449], [2.985, 6.448, 12.589], [0.473, 7.238, 12.526], [-3.354, 5.156, 12.467], [-2.999, 2.863, 13.49], [-3.713, 7.409, 13.574], [-1.472, 6.313, 13.679], [-5.222, 3.96, 13.72], [0.855, 5.162, 13.829], [-0.825, 1.71, 13.855], [-1.128, 4.002, 14.802], [0.565, 7.389, 14.925], [-3.352, 5.142, 14.877], [-1.664, 8.516, 14.722], [1.166, 2.882, 14.89], [2.857, 6.249, 14.99], [-3.099, 2.873, 16.053], [-1.386, 6.238, 16.123], [-5.341, 4.02, 16.172], [-3.626, 7.387, 16.138], [-0.826, 1.755, 16.247], [0.869, 5.127, 16.234], [-1.671, 8.513, 17.292], [-3.368, 5.124, 17.374], [2.839, 6.253, 17.454], [1.162, 2.89, 17.395], [0.589, 7.394, 17.364], [-1.122, 3.996, 17.329], [-3.637, 7.386, 18.666], [-5.34, 4.0, 18.625], [0.856, 5.116, 18.658], [-0.81, 1.74, 18.668], [-1.391, 6.266, 18.555], [-3.091, 2.879, 18.571]]}}], "notes_on_the_results": {"notes": ["in cells 1, 2 and 3 the two interfaces together are rich in the semiconductor's anions, as the search could choose among a face's endings and add atoms; a real contact with fewer to draw on could have another barrier", "at hole barriers under 0.23 eV the Fermi level is inside r²SCAN's own valence band, whose holes may hold the barrier up", "the search could add or remove atoms at the chemical potentials given, as if from a reservoir, and the interface energy includes what that gained; had the two crystals been their only source, with pure elements left over, the same cells would give 1.18 J/m², or less if those elements reacted in turn"]}, "run_times": ["structure search with the learned potential PET-MAD, 5 runs (124 to 198 atoms): 531 to 1,438 s each on 16 vCPUs (AMD EPYC, Intel Xeon).", "r²SCAN relaxation in our DFT code, 3 runs (151 to 198 atoms): 175 to 366 s each on 16 vCPUs (AMD EPYC, Intel Xeon).", "r²SCAN single point in our DFT code (167 atoms): 1,930 s on 16 vCPUs (AMD EPYC).", "r²SCAN single point in our DFT code (198 atoms): 255 s on 60 vCPUs (AMD EPYC).", "r²SCAN single point in our DFT code (151 atoms): 337 s on 16 vCPUs (AMD EPYC)."]}